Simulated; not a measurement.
{"formula": "Nb4VS8", "space_group": "P6_3/mmc", "property": "vacancy", "of": {"defect": "S vacancy", "site": ["S", "4f", "1/3", "2/3", 0.1208], "charge": 0}, "method": {"name": "r²SCAN supercell, relaxed in a fixed cell", "program": "dft", "known_error": "In 25 pure metals the vacancy's energy was 0.3 eV from the measured one on average and up to 1.1 eV off; no alloy or metallic compound was checked, and of magnetic compounds only two oxides, whose O vacancies were 0.3 and 0.9 eV too high."}, "notes": ["It is in a ferromagnetic supercell of 78 atoms that repeats every 11.6 Å.", "In the compound the chemical potential of S is at most its element's, and wherever it is lower, the vacancy costs less by as much.", "An element's sites are numbered in the order in which the structure lists them.", "The remaining notes are on the crystal's structure and ground state.", "Without a U, r²SCAN can turn an insulating sulfide or selenide with moments into a metal, as r²SCAN did GaV₄S₈ in our tests, though most such metals had no gap in HSE06 either.", "r²SCAN can give a metal moments that are too large, or that the real one lacks, and can choose the wrong order."], "caution": "The crystal's structure or ground state is in some doubt; see the notes after the results.", "structure": {"cell": {"a": 6.685, "c": 12.232}, "sites": [["Nb", "2b", 0, 0, 0.25], ["Nb", "6h", 0.4947, 0.9894, 0.25], ["V", "2a", 0, 0, 0], ["S", "4f", "1/3", "2/3", 0.1208], ["S", "12k", 0.1661, 0.3322, 0.6224]], "relaxed_in": "r²SCAN", "starting_structure": "a calculated one from the Materials Project"}, "values": {"formation_energy_with_its_atom_put_in_its_element_eV": 3.45, "the_same_with_no_atom_moved_eV": 3.53, "element_as": "orthorhombic S₈ (space group Fddd)", "change_of_net_moment_muB": -0.7}, "ground_state": {"method": "r²SCAN", "program": "dft", "energy_above_hull_meV_per_atom": 0, "magnetic_order": "ferromagnetic", "kind_of_order_is_decided_in_this_method": false}, "notes_on_the_results": {"notes": ["Of the sites that DFT relaxed, the cheapest is S1.", "Relaxing moves the nearest atoms: 3 Nb by 0.03 Å outwards.", "A learned potential (PET-OMat) gave DFT its first guesses, and found no other low minimum by pushing the atoms around this vacancy. Also relaxed: S2, 0.45 eV higher (its largest move is V's 0.06 Å); another S2, 0.45 eV higher (its largest move is V's 0.06 Å). That comparison is only on the relaxation's coarser k-points.", "The remaining notes are on the crystal's structure and ground state.", "The magnetic order is undecided, since the lowest states are too close to rank with confidence."]}, "run_times": {"this_property": ["The learned potential PET-OMat, relaxations of a supercell with a vacancy (77 atoms, 3 defect positions): 31 s on 16 vCPUs (AMD EPYC).", "r²SCAN relaxation in a fixed cell, 4 runs (16 k-points, spin-polarised): from 2.0 min to 3.0 min (both of those: 77 atoms, 5 steps) on 16 vCPUs (AMD EPYC), summing to 9.9 min.", "r²SCAN single point, 6 runs (spin-polarised): from 13 s (26 atoms, 48 k-points) to 6.1 min (77 atoms, 5×5×5 k-mesh) on 16 vCPUs (AMD EPYC), summing to 13 min.", "Together these used 6.1 vCPU-hours.", "Its runs, timed or not, include those on the perfect crystal, but not any shared ones behind its element's energy."]}}